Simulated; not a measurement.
{"formula": "Tb3FeGaS7", "space_group": "P6_3", "property": "magnetic ground state among collinear orders", "method": {"name": "r²SCAN", "program": "our DFT code", "known_error": "On insulators without a U in our tests, it told rightly whether a magnet has a net moment or is an antiferromagnet in 124 of 135, missed measured ordered moments by 0.4 μB on average, and gave an order to 9 of 22 that really have none. Its competing phases and elements may have used one too. Put on one zero, their energies agreed within 0.13 meV per atom in nine of ten, but about one magnetic run in fifty ended in another state."}, "notes": ["The moments are spins alone, and a site's is that within a sphere whose radius is about 0.4 of its atom's shortest bond.", "Tb is calculated as trivalent, with its 4f electrons held in the core, so their moment and levels are left out. Its PAW file is pslibrary's, regenerated with an added f projector that was set by agreement with VASP."], "caution": "Some of these results are doubtful; see the notes after them.", "structure": {"cell": {"a": 9.642, "c": 6.147}, "sites": [["Tb", "6c", 0.1547, 0.3772, 0], ["Fe", "2a", 0, 0, 0.3263], ["Ga", "2b", "1/3", "2/3", 0.4248], ["S", "2b", "1/3", "2/3", 0.7899], ["S", "6c", 0.0891, 0.5685, 0.2682], ["S", "6c", 0.1022, 0.2375, 0.5858]], "relaxed_in": "r²SCAN", "starting_structure": "a measured one from the Crystallography Open Database"}, "values": {"magnetic_order_without_4f_moments": "antiferromagnetic", "kind_of_order_is_decided_in_this_method": false, "net_moment_without_4f_moments_μB_per_formula_unit": 0.0, "site_moments_without_4f_moments_μB": {"Fe": [3.33, -3.33]}, "list_of_orders_from_another_structure_or_filling": [{"order": "spins opposed in all of the Fe–Fe pairs at 3.11 Å and 2/3 at 9.60 Å", "energy_meV_per_magnetic_atom": -159}, {"order": "spins opposed in half of the Fe–Fe pairs at 3.11 Å and 2/3 at 9.60 Å", "energy_meV_per_magnetic_atom": -130}, {"order": "spins opposed in none of the Fe–Fe pairs at 3.11 Å and 2/3 at 9.60 Å", "energy_meV_per_magnetic_atom": -110}, {"order": "parallel spins", "energy_meV_per_magnetic_atom": 0}, {"order": "the ground state's order (spins opposed in all of the Fe–Fe pairs at 3.11 Å and none at 9.60 Å)", "energy_meV_per_magnetic_atom": 2.3}]}, "ground_state": {"method": "r²SCAN", "program": "our DFT code", "energy_above_hull_meV_per_atom": 12}, "notes_on_the_results": {"notes": ["By their coarse meshes of k-points, the list's energies can be several meV off.", "The magnetic order is undecided, since the states that were compared may fill their orbitals differently. The values are for the one that ends lowest. Spins are opposed in all of the Fe–Fe pairs at 3.07 Å. The spins form alternating (001) layers, 3.1 Å apart.", "This is the lowest state found from 11 collinear starts. The list's distances and energies, per Fe, are from rougher runs with fewer k-points, on the structure to which parallel spins first relaxed. With the two compared states relaxed and with the full k-points, this state lies 56 meV per Fe below parallel spins. The list leaves out further states, from +23 up. In the list, the states at 0 and +2.3 are metals.", "The starting structure's symmetry leaves electrons in a partly filled degenerate level, which this order's lower symmetry splits. Parallel spins weren't found with it split alike, so the difference between the two isn't a coupling of spins alone.", "A distortion to a lower symmetry strains the crystal by up to 0.5% and shifts atoms by up to 0.04 Å, which is averaged out in the structure that is given. Before that averaging, Fe has 6 S at 2.46 to 2.56 Å.", "The list is from before parallel spins gained 131 meV per Fe, so its differences hold much of that gain, and aren't couplings of the spins.", "Without a U, the gap in r²SCAN of a compound with moments on an open d shell can be several times too narrow."]}}